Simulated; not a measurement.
{"property": "adsorption energy", "adsorbate": "isobutane", "adsorbate_name": "isobutane", "adsorbate_formula": "C4H10", "surface": "α-cristobalite SiO₂(101) with 4.9 single silanols per nm²", "series": ["Adsorption of isobutane on the metals, nitrides and oxides that meet in selective deposition, changing the surface"], "definition": "The energy of the slab with one adsorbate, less those of the relaxed clean slab and the free adsorbate, so that a negative one means binding. It has no zero-point, thermal or spin–orbit term.", "method": "Plane-wave PAW DFT, with a dipole correction and Gaussian smearing of 0.01 eV, extrapolated to none. r²SCAN+rVV10 relaxed the slabs at a cutoff of 570 eV with the Γ point. rev-vdW-DF2, RPBE-D3, HSE06-D3 and ωB97M-V are self-consistent single points on those structures, at 510 eV (570 for ωB97M-V). D3 is the dftd3 library's, with zero damping for RPBE and Becke–Johnson damping for HSE06. The free adsorbate is in a box, at Γ, relaxed from a conformer that the learned potential OrbMol chose. The DFT code's cutoffs are the middle of a smooth edge, and its single points have its search for lower electronic states. The slab's runs have no spin, and that with the adsorbate was tested for a magnetic state.", "slab": "The slab was cut from the bulk crystal, with two sheets of tetrahedra. Its lowest layers are held at the bulk's places, and their cut bonds are capped with H. Its top was annealed with the learned potential PET-MAD-S 1.6, and r²SCAN+rVV10 then chose among several forms. Its cell has 64 O, 32 Si and 16 H, and one adsorbate on one side, which is 0.61 per nm².", "search": "The learned potential PET-MAD with D3 and another learned potential proposed poses from 240 starts and 48 further moves. DFT took a few steps in 10 trials, and went on to relax 4. The search was for the whole molecule, and didn't look for its reactions, whose products may lie much lower. Starts were put in contact, so a barrier may lie between the gas and a structure here.", "known_errors": "Against 14 measured energies of small molecules on hydroxylated silica, r²SCAN+rVV10 failed our check. It missed them by 0.51 eV on average (95% of their mean), mostly binding too strongly, and changes between like cases by 0.30 eV (326%). The other methods' errors in the energies were 83% in rev-vdW-DF2, 78% in RPBE-D3, 101% in HSE06-D3 and 93% in ωB97M-V. All but one of those cases set a powder against the best site of a small patch of glass, which has deep hollows and strained Si. They leave out additions across a Si–O bond, by a rule made after the first results. On quartz, the one crystal, r²SCAN+rVV10's error was 5%. In 76 adsorptions of molecules on silicon and, less often, its oxide and nitride, mostly weak ones, the mean differences from our values corrected to CCSD(T) were 8% (0.05 eV) for r²SCAN+rVV10, 10% for rev-vdW-DF2, 12% for ωB97M-V, 15% for RPBE-D3 and 17% for HSE06-D3. In 70 random cases, two searches that were at least as thorough as this one differed by over 0.05 eV in five (by up to 1.2 eV, or about 50%), and in a sixth only one of them found a minimum with the molecule whole. So a lower structure is missed in a few per cent or more. In 25 cases, 1.3 to 2 times the area moved the energy by 0.02 eV on average (1%), and 0.19 at most. In 27 cases on nine crystalline faces, a slab half as thick again moved it by 0.01 eV on average (1%) and 0.08 at most, but on rutile TiO₂(110) the thickness moved it by up to 0.3 eV (12%).", "adsorption_energy_eV": {"r²SCAN+rVV10": -0.36, "rev-vdW-DF2": -0.32, "RPBE-D3": -0.35, "HSE06-D3": -0.4, "ωB97M-V": -0.39}, "agreement": "The 5 functionals agree on the sign. They span 0.08 eV, or 22% of r²SCAN+rVV10's value.", "in_r²SCAN+rVV10": {"geometry": {"about": "A bond here is a distance within 0.4 Å of the sum of two covalent radii, or 0.3 Å with H.", "binding": "No atom of it is within bonding distance of the surface, and it has no ordinary hydrogen bond.", "pair_that_comes_nearest_to_a_bond_ang": {"adsorbate H to surface H": 2.15}, "height_of_its_lowest_C_over_the_outermost_O_ang": 1.46, "largest_move_in_the_slab_but_for_H_ang": {"O": 0.07}, "shortest_distance_to_its_periodic_images_ang": 8.94}, "parts_of_the_energy_eV": {"straining_the_slab": 0.01, "straining_the_adsorbate": 0.01, "joining_the_two_in_those_shapes": -0.38}, "rVV10's_term_within_the_whole_eV": -0.24, "bader_charges_e": {"net_on_the_adsorbate's_atoms": 0.01}, "dipole_of_the_free_adsorbate_debye": 0.14, "shift_of_the_vacuum_level_on_adsorption_eV": -0.02, "structure": {"about": "In Å, from the slab's nearest atom, with z along the outward normal.", "cell_ang": [[12.857, 0.0, 0.0], [-2.052, 12.692, 0.0], [0.0, 0.0, 29.0]], "adsorbate": ["C 2.56 2.44 1.40", "C 2.85 0.97 1.13", "C 4.33 0.65 1.36", "C 1.98 0.07 2.00", "H 1.51 2.68 1.20", "H 2.77 2.68 2.44", "H 3.18 3.09 0.78", "H 2.62 0.77 0.07", "H 4.97 1.25 0.71", "H 4.55 -0.40 1.17", "H 4.60 0.88 2.39", "H 0.92 0.33 1.91", "H 2.25 0.18 3.05", "H 2.10 -0.99 1.73"], "nearest_atoms_of_the_slab": ["H 0.00 0.00 0.00", "O -0.55 0.72 -0.32", "O 5.41 3.64 -0.66", "O 2.20 -0.93 -2.09", "O 3.20 -2.53 -0.34", "O 1.06 2.41 -1.67", "O 4.79 -0.79 -1.67", "H 6.32 3.60 -0.33", "H 0.88 -2.78 -0.30", "O 5.97 1.56 -2.23", "O 3.60 2.57 -2.32", "Si 3.53 -1.79 -1.75", "Si 5.15 2.95 -2.11", "Si -0.20 1.41 -1.75", "H 3.56 -3.41 -0.19", "Si 2.14 3.18 -2.60", "O 2.25 4.75 -2.24", "O -0.03 -2.77 -0.63", "Si 5.86 -0.01 -2.60", "H 5.24 6.14 -0.17", "H 2.55 6.76 -0.31"]}}, "orbital_levels_from_the_vacuum_eV": {"about": "A thin slab's edges differ from a thick crystal's, and may be those of either face. An empty level within 1.2 eV of the vacuum is left out.", "r²SCAN+rVV10": {"clean_slab_over_the_whole_zone": {"highest_filled": -8.31, "lowest_empty": -1.59}, "free_adsorbate": {"highest_filled": -7.87}, "with_the_adsorbate_on_the_mesh": {"highest_filled": -7.88, "lowest_empty": -1.57, "shares_of_those_on_the_adsorbate": [0.97, 0.06]}}, "HSE06": {"clean_slab_over_the_whole_zone": {"highest_filled": -9.17, "lowest_empty": -1.4}, "free_adsorbate": {"highest_filled": -8.59}, "with_the_adsorbate_on_the_mesh": {"highest_filled": -8.57, "lowest_empty": -1.36, "shares_of_those_on_the_adsorbate": [0.98, 0.09]}}}, "runs_below": "They are those on the slab with its adsorbate, and any that ran out of memory. The references' had like inputs, and are left out with their warnings. The first steps were stopped after six on purpose, which the DFT code can call a failure.", "run_times": ["relaxations with a learned potential, and not DFT (126 atoms): 24 s on one shared H100.", "search for poses with the learned potential PET-MAD-S 1.6.0 and D3 (126 atoms): 1,167 s on 16 vCPUs (AMD EPYC).", "r²SCAN+rVV10 first steps from several poses in the DFT code, 3 runs (126 atoms): 235 to 444 s each on 8 vCPUs (AMD EPYC).", "r²SCAN+rVV10 relaxation, 4 runs (126 atoms): 49 to 320 s each on 8 vCPUs (AMD EPYC).", "r²SCAN+rVV10 single point, 2 runs (126 atoms): 162 to 252 s each on 8 vCPUs (AMD EPYC, Intel Xeon).", "rev-vdW-DF2 and RPBE single points (126 atoms): 51 s on 8 vCPUs (AMD EPYC).", "HSE06 single point (126 atoms): 11 s on one H200.", "ωB97M-V single point (126 atoms): 18 s on one H200."]}